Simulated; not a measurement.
{"formula": "Na4AgAuAs2", "space_group": "C2/m", "property": "orbital make-up of the electronic states", "method": {"name": "r²SCAN, with Löwdin's projections of the states", "program": "our DFT code", "known_error": "In our tests on 61 crystals, our DFT code and VASP agreed within 0.05 eV on a centre and 1 point on a share nine times in ten, but another choice of orbitals often changes a share by 10 to 60% of itself, and typically moves a centre by 0.1 eV, or by 0.3 for an early metal's d and 0.7 for a metal's p."}, "notes": ["Our DFT code projects the states on free atoms' orbitals, made orthogonal by Löwdin's method, and our own script averages over energy, so counts and shares are approximate.", "A shell's centre is the mean energy of the middle 80% of its filled states, over all its element's atoms, and its marks are the means around their 10% and 90% points. Its count includes its share of the bonds, so a formally empty shell has one too.", "Energies are from the valence-band top, and states are counted down to −12 eV, or −17 for As 4s and As 4p. A shell may have gaps between its marks, so its centre is a mean and needn't be a level. Weight in a distant band can pull a mark far out, and the centre too.", "The shares of the highest filled and the lowest empty state are means over any states that are degenerate with them. Those within 0.3 eV can differ, since a flatter band nearby can outweigh that state.", "These states are calculated without spin–orbit coupling, which would split Au 5d.", "The remaining notes are on the crystal's structure and ground state.", "With spin–orbit coupling a gap in r²SCAN is usually too narrow, so it needn't be nearer the real one than the gap without."], "caution": "Some of these results are doubtful; see the notes after them.", "values": {"filled_shells": {"Ag 4d": {"electrons_per_atom": 9.8, "centre_eV": -4.44, "lower_mark_eV": -5.3, "upper_mark_eV": -3.3}, "Au 5d": {"electrons_per_atom": 9.7, "centre_eV": -4.12, "lower_mark_eV": -5.2, "upper_mark_eV": -2.9}, "As 4s": {"electrons_per_atom": 1.8, "centre_eV": -10.13, "lower_mark_eV": -10.8, "upper_mark_eV": -6.1}, "As 4p": {"electrons_per_atom": 4.4, "centre_eV": -1.71, "lower_mark_eV": -4.6, "upper_mark_eV": -0.5}}, "shares_within_0.3_eV_of_the_valence_band_top_percent": {"As 4p": 65, "Au 5d": 12, "Ag 4d": 8, "the rest": 14}, "shares_within_0.3_eV_of_the_conduction_band_bottom_percent": {"As 4p": 6, "As 4s": 2, "the rest": 91}, "shares_of_the_highest_filled_state_percent": {"As 4p": 86, "Au 5d": 7, "Ag 4d": 3, "the rest": 4}, "shares_of_the_lowest_empty_state_percent": {"the rest": 100}}, "structure": {"cell": {"a": 7.264, "b": 8.777, "c": 5.657, "beta": 91.06}, "sites": [["Na", "8j", 0.1487, 0.3221, 0.7447], ["Ag", "2a", 0, 0, 0], ["Au", "2c", 0, 0, 0.5], ["As", "4i", 0.2883, 0, 0.7518]], "relaxed_in": "r²SCAN", "starting_structure": "a calculated one from the Open Quantum Materials Database"}, "ground_state": {"method": "r²SCAN", "program": "our DFT code", "energy_above_hull_meV_per_atom": 0, "magnetic_order": "none"}, "notes_on_the_results": {"notes": ["The rest of the states lies in shells that aren't named, such as most elements' outer s, or in no orbital, as between the atoms. At the conduction-band bottom it is so large that the named shells are a poor description. Most metals' empty p shells aren't projected on, so their neighbours' counts and shares take in part of that weight.", "The remaining notes are on the crystal's structure and ground state.", "At its size, the gap in r²SCAN is typically 20 to 40% too narrow, by our tests, and can be under half the real one."]}, "run_times": {"this_property": ["Our DFT code, r²SCAN single point with density of states (8 atoms, 180 k-points, 10×10×10 k-mesh for the density of states): 24 s on 16 vCPUs (Intel Xeon)."]}}